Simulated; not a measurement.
{"film": "amorphous In–Zn oxide (In:Zn = 1:1)", "defect": "an oxygen vacancy", "method": "Plane-wave PAW DFT in VASP 6.6.1, with the potentials In_d, Ga_d_GW, Zn, O and H, at 450 eV, in a periodic amorphous cell of about 72 metal atoms, made self-consistent at the one k-point (¼, ¼, ¼). Each run begins with a rough one in PBEsol, which in a charged cell gives a BRMIX warning, as it starts from neutral atoms. Every run is a single point at a structure that r²SCAN relaxed in our DFT code, in a cell that a learned potential had quenched. A defect's structure is a minimum from a search about one site. It needn't be the lowest there, nor its charge the stable one. The cell has one defect for about 100 O, and a uniform background cancels any charge. Its O are matched to the perfect film's by the least movement, which also names any vacant site, and a distance from the defect is from the nearest of that site and its H. The O K edge is the absorption of X-rays by one O's 1s electron, in the dipole approximation, as the mean of three polarisations. The cell is made self-consistent, without spin, with a whole 1s electron or half of one taken from that O and from the cell, in the meta-GGA r²SCAN or LAK. With that density held, the empty levels are found at four special k-points. A line's energy is its level, plus the cost in total energy of the whole hole in the same functional, plus one constant for each method, which puts crystalline ZnO's highest peak at 537.6 eV, the median of seven published spectra, which span 1.1 eV. Lines are Gaussians, 1 eV wide at half height, and there are no vibrations or excitations of a second electron. Everything is for 528 to 548 eV. The edge is where the cross-section first reaches 0.25 Mb, the mean energy is weighted by it, and a peak is a maximum that stands out by 3% of the highest. An initial-state shift is the depth of r²SCAN's 1s level with no hole, less the mean in the perfect cell. For that, the levels of the half of the atoms that lie furthest from the defect are aligned with the perfect cell's. The O is the hydroxyl's, or at a vacancy the one within 4 Å whose level the vacancy changes most, up or down. It's compared with the O at the same site of the perfect film. A film's spectrum would be the mean over all its O. The initial-state shifts aren't corrected for the charged defect's periodic images or background. In, Ga and Zn count as bonded to O within 2.65, 2.35 and 2.5 Å, and to H within 2.45, 2.2 and 2.25, and H to O within 1.3.", "film's_making": "The film is modelled by 7 cubic, periodic and stoichiometric cells of 162 atoms, with no surface and no hydrogen of their own. A learned potential cooled each from a melt, at 10 K/ps from 1,900 to 700 K, at no pressure. 5 more of this film's cells were dropped for beginning to crystallise. r²SCAN relaxed the cells to zero pressure, though a cube keeps a shear stress of about 1 GPa, and aged them: it put a vacancy (neutral, and +2) or a proton at each O, or a hydride beside each metal atom, relaxed, undid that and relaxed again, and kept any form that was over 0.04 eV lower with no O–O or metal–metal bond. A wider search can still find lower ones. A sputtered or ALD film isn't made so, and its structure may differ.", "known_errors": "At three sites in r²SCAN with a whole hole, a 3×3×3 mesh in place of the four k-points changed the cross-section by 1% on average, and moved the edge and peaks by at most 0.1 eV, though a faint peak can come or go. No larger cell was tried, and no second code has repeated a spectrum.", "lab_check": "Six measured peaks of crystalline β-Ga₂O₃, In₂O₃ and Mg(OH)₂ were compared with our nearest ones. On the scale that we had fixed beforehand, from the highest peaks of ZnO and MgO, r²SCAN's with a whole hole were 1.0 eV off on average, or 30% of the peaks' spacing, which misses our bar of 15%. That matched different peaks of MgO, so after seeing the spectra we set the scale here on ZnO alone. On it the miss is 0.5 eV (15%) with a whole hole in either functional, which is no fresh test. Half a hole does as well on the oxides, but gives no separate first peak in the hydroxide. The heights weren't checked, and we found no measured spectrum of a film like these or of a defect.", "series": "O K edges: oxygen vacancies in amorphous In–Zn oxide (In:Zn = 1:1)", "cell": {"name": "cell 3, site 90", "atoms_with_no_defect": "In36 Zn36 O90", "side_Å": 12.68, "film's_density_g/cm³": 6.32}, "charge": "+2", "metals_about_the_vacant_site_in_the_perfect_film": "In4", "atoms_within_4_Å_of_the_defect_or_described_below,_by_their_numbers_in_this_cell,_xyz_in_Å": "the vacant site: 0.00 0.00 0.00; O 128: -0.31 -0.33 1.62; In 31: -1.93 0.32 0.68; O 79: -0.75 -1.42 -1.43; In 32: 0.85 -0.30 -2.13; In 35: -0.36 -2.27 0.45; O 81: 2.27 0.29 -0.78; O 88: 0.20 2.40 -0.25; In 0: 1.66 0.02 1.95; O 150: 1.76 -1.92 0.82; Zn 66: -1.05 2.15 -1.75; O 129: -2.61 1.29 -0.97; O 135: -2.47 -1.72 1.12; In 34: 2.33 2.42 -0.41; O 101: 0.07 1.24 -3.19; O 143: 2.34 1.95 1.75; In 12: 3.51 -1.33 -0.20; Zn 64: -0.73 3.84 0.66", "about_this_form": ["A wider search in r²SCAN has since found a lower form at this site and charge."], "O": "atom 88", "is": "the most changed O within 4 Å", "neighbours_(and_how_many_O_each_metal_has)": "Zn at 1.94 Å (4 O), Zn at 1.97 Å (4 O), In at 2.13 Å (6 O)", "from_the_defect_Å": 2.43, "in_the_perfect_film": "Zn at 1.98 Å (4 O), Zn at 2.00 Å (4 O), In at 2.14 Å (6 O), Zn at 2.16 Å (4 O)", "moved_from_there_Å": 0.92, "initial-state_shift_in_r²SCAN_eV": -0.53, "of_which_the_change_from_the_perfect_film_eV": -0.44, "absorption_in_the_perfect_film": {"cross-section_in_Mb_at_every_0.5_eV_from_528_eV": {"r²SCAN, whole hole": "0.00 0.00 0.00 0.00 0.01 0.03 0.07 0.17 0.36 0.63 0.85 0.99 0.95 0.80 0.74 0.86 0.83 0.70 0.66 0.68 0.64 0.61 0.63 0.65 0.59 0.52 0.48 0.46 0.43 0.41 0.39 0.39 0.39 0.37 0.34 0.32 0.34 0.33 0.31 0.31 0.32", "r²SCAN, half a hole": "0.00 0.00 0.00 0.01 0.03 0.07 0.14 0.25 0.41 0.58 0.77 1.01 1.02 0.86 0.90 0.96 0.89 0.82 0.83 0.83 0.79 0.79 0.83 0.83 0.74 0.64 0.59 0.55 0.52 0.50 0.49 0.50 0.49 0.43 0.39 0.40 0.39 0.35 0.34 0.35 0.37", "LAK, whole hole": "0.00 0.00 0.00 0.00 0.01 0.03 0.08 0.19 0.40 0.67 0.88 0.98 0.91 0.76 0.72 0.83 0.79 0.67 0.64 0.65 0.61 0.58 0.61 0.63 0.56 0.49 0.46 0.44 0.42 0.39 0.38 0.38 0.38 0.36 0.33 0.31 0.33 0.33 0.30 0.30 0.31"}, "peaks_in_eV_(and_Mb)": {"r²SCAN, whole hole": "533.6 (1.00), 535.7 (0.87), 539.4 (0.65)", "r²SCAN, half a hole": "533.7 (1.06), 535.4 (0.96), 539.2 (0.85)", "LAK, whole hole": "533.5 (0.98), 535.6 (0.84), 539.3 (0.63)"}, "edge_eV": {"r²SCAN, whole hole": 531.74, "r²SCAN, half a hole": 531.5, "LAK, whole hole": 531.68}, "mean_energy_eV": {"r²SCAN, whole hole": 538.36, "r²SCAN, half a hole": 538.5, "LAK, whole hole": 538.31}}, "absorption_with_the_defect": {"cross-section_in_Mb_at_every_0.5_eV_from_528_eV": {"r²SCAN, whole hole": "0.00 0.00 0.00 0.01 0.03 0.08 0.20 0.41 0.60 0.68 0.71 0.73 0.66 0.63 0.68 0.70 0.67 0.68 0.77 0.86 0.86 0.78 0.67 0.59 0.56 0.52 0.44 0.39 0.38 0.38 0.40 0.39 0.34 0.30 0.28 0.28 0.28 0.29 0.31 0.31 0.31", "r²SCAN, half a hole": "0.00 0.00 0.01 0.04 0.07 0.16 0.31 0.47 0.58 0.66 0.78 0.78 0.68 0.69 0.70 0.71 0.76 0.81 0.89 0.96 0.99 0.95 0.88 0.83 0.79 0.68 0.57 0.53 0.50 0.49 0.48 0.43 0.39 0.36 0.34 0.33 0.33 0.34 0.34 0.33 0.33", "LAK, whole hole": "0.00 0.00 0.00 0.01 0.03 0.09 0.23 0.44 0.60 0.67 0.70 0.71 0.65 0.61 0.66 0.67 0.64 0.66 0.75 0.83 0.84 0.76 0.65 0.57 0.53 0.51 0.43 0.38 0.37 0.38 0.40 0.39 0.34 0.30 0.27 0.27 0.27 0.28 0.30 0.31 0.30"}, "peaks_in_eV_(and_Mb)": {"r²SCAN, whole hole": "533.4 (0.73), 535.3 (0.70), 537.7 (0.87)", "r²SCAN, half a hole": "533.2 (0.80), 538.0 (0.99)", "LAK, whole hole": "533.3 (0.72), 535.3 (0.68), 537.7 (0.85), 543.1 (0.41)"}, "edge_eV": {"r²SCAN, whole hole": 531.12, "r²SCAN, half a hole": 530.82, "LAK, whole hole": 531.06}, "mean_energy_eV": {"r²SCAN, whole hole": 538.18, "r²SCAN, half a hole": 538.3, "LAK, whole hole": 538.14}}, "change_from_the_perfect_film_eV": {"edge": {"r²SCAN, whole hole": -0.62, "r²SCAN, half a hole": -0.67, "LAK, whole hole": -0.62}, "mean energy": {"r²SCAN, whole hole": -0.18, "r²SCAN, half a hole": -0.2, "LAK, whole hole": -0.16}}, "run_times": ["r²SCAN ground state, with core levels and field gradients, in VASP, 2 runs (161 to 162 atoms): 647 to 919 s each on 16 vCPUs (AMD EPYC).", "r²SCAN single point with a core hole, and its absorption at that density, in VASP, 2 runs (161 to 162 atoms): 1,891 to 2,183 s each on 16 vCPUs (Intel Xeon).", "r²SCAN single point with half a core hole, and its absorption at that density, in VASP, 2 runs (161 to 162 atoms): 1,211 to 2,084 s each on 16 vCPUs (AMD EPYC, Intel Xeon).", "LAK single point with a core hole, and its absorption at that density, in VASP, 2 runs (161 to 162 atoms): 1,838 to 2,163 s each on 16 vCPUs (AMD EPYC).", "LAK ground state, with core levels and field gradients, in VASP, 2 runs (161 to 162 atoms): 589 to 721 s each on 16 vCPUs (AMD EPYC, Intel Xeon)."]}